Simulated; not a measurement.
{"formula": "Mn2Fe5AlB2", "space_group": "P4/mbm", "property": "electric field gradients and quadrupole couplings", "method": {"name": "r²SCAN", "program": "dft", "known_error": "In our tests on 74 crystals, none a known magnet or with a U, 83 quadrupole couplings lay typically 10% from the measured ones, but small ones can be far off, and in four salts with nearly degenerate d orbitals Fe's Mössbauer splittings were mostly 1.6 to 3 times too large."}, "notes": ["The gradients are for atoms at rest. Vzz is the tensor's principal value of largest size. A coupling is the size of eQVzz/h, for the isotope's tabulated quadrupole moment Q (Stone, IAEA, INDC(NDS)-0833, 2021). A site's number counts its element's sites in the structure's order.", "The gradients are those of the magnetic state, whose order, uneven filling of the orbitals or slight distortion can give a site a gradient or an asymmetry that the structure's symmetry forbids. Where it makes a site's atoms differ, the largest is given. An NQR line leaves out the hyperfine field of that order, which would split it.", "The remaining notes are on the crystal's structure and ground state.", "r²SCAN puts the magnetic metals Cr, Fe and Co too low in energy beside many of their compounds, so one that has been made can seem unstable, most of all where that element is among its competing phases.", "r²SCAN can give a metal moments that are too large, or that the real one lacks, and can choose the wrong order."], "caution": "Some of these results are doubtful; see the notes after them.", "values": {"sites": {"Mn": {"Vzz_1e21_V_per_m2": 1.44, "asymmetry": 0.5, "isotope": "55Mn", "quadrupole_coupling_size_MHz": 11.5, "highest_NQR_line_MHz": 3.31}, "Fe1": {"Vzz_1e21_V_per_m2": -5.48, "asymmetry": 0.07}, "Fe2": {"Vzz_1e21_V_per_m2": -3.56, "asymmetry": 0.45}, "Al": {"Vzz_1e21_V_per_m2": -0.25, "asymmetry": 0.0, "Vzz_axis": "along c", "isotope": "27Al", "quadrupole_coupling_size_MHz": 0.875, "highest_NQR_line_MHz": 0.262}, "B": {"Vzz_1e21_V_per_m2": -0.38, "asymmetry": 0.47, "isotope": "11B", "quadrupole_coupling_size_MHz": 0.373, "highest_NQR_line_MHz": 0.193}}}, "structure": {"cell": {"a": 8.582, "c": 2.829}, "sites": [["Mn", "4g", 0.1756, 0.6756, 0], ["Fe", "2c", 0, 0.5, 0.5], ["Fe", "8j", 0.0685, 0.218, 0.5], ["Al", "2a", 0, 0, 0], ["B", "4g", 0.3766, 0.8766, 0]], "relaxed_in": "r²SCAN", "starting_structure": "a calculated one from the Alexandria database"}, "ground_state": {"method": "r²SCAN", "program": "dft", "energy_above_hull_meV_per_atom": 152, "magnetic_order": "ferrimagnetic"}, "notes_on_the_results": {"notes": ["By Löwdin's projections, Al's p orbital along the axis of Vzz holds 0.83 electrons, and the two across it 0.93 each on average. These counts move charge from anions to cations, so they compare only between sites with like neighbours, and to about 0.03 electron. In our tests an imbalance of under 0.2 electron followed the gradient poorly.", "At Mn, Fe1, Fe2 and B, a coarser mesh of k-points may change the gradient by up to a quarter, or by 0.04 × 10²¹ V/m² where it is small."]}, "run_times": {"this_property": ["r²SCAN single point with electric field gradients, 2 runs (20 atoms, spin-polarised): 57 s (384 k-points) and 96 s (936 k-points) on 16 vCPUs (Intel Xeon).", "r²SCAN single point (20 atoms, 384 k-points, spin-polarised): 79 s on 16 vCPUs (Intel Xeon).", "Together these used 62 vCPU-minutes."]}}